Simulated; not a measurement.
{"formula": "Sc3HfCo4", "space_group": "Pmmm", "property": "magnetic ground state among collinear orders", "method": {"name": "r²SCAN", "program": "dft", "known_error": "On metals of V to Ni other than oxides and halides in our tests, it told rightly whether a magnet has a net moment or is an antiferromagnet in 82 of 96, made strong magnets' net moments 14% too large on average, and gave moments to 13 of 22 that have no magnetic order. Its competing phases and elements may have used any of our builds. Put on one zero, their energies agreed within 0.13 meV per atom in nine of ten, but about one magnetic run in fifty ended in another state."}, "notes": ["The moments are spins alone, and a site's is that within a sphere whose radius is about 0.4 of its atom's shortest bond.", "A label such as Sc1 counts that element's sites, in the structure's order.", "The values with spin–orbit coupling rest on a further run, with no atom moved and the spins started along c. All the others leave it out.", "The polarisation is averaged over about 0.1 eV.", "Moments that are too large can reverse the polarisation's sign, as they do in iron.", "In our tests r²SCAN made most magnetic metals' net moments too large, a few by over half. A weak moment can be several times too large, and even a large one may not be real."], "caution": "Some of these results are doubtful; see the notes after them.", "values": {"magnetic_order": "ferromagnetic", "kind_of_order_is_decided_in_this_method": true, "net_moment_μB_per_formula_unit": 1.52, "magnetisation_T": 0.14, "site_moments_μB": {"Sc1": -0.36, "Sc2": -0.33, "Hf": -0.28, "Co1": 1.17, "Co2": 1.15, "Co3": 1.15}, "spin_polarisation_at_fermi_level_percent": 41, "with_spin_orbit": {"sizes_of_spin_moments_μB": {"Sc": 0.35, "Hf": 0.29, "Co": 1.17}, "net_spin_moment_μB_per_formula_unit": 1.55}, "without_it_on_the_same_k_points": {"sizes_of_spin_moments_μB": {"Sc": 0.35, "Hf": 0.29, "Co": 1.17}, "net_spin_moment_μB_per_formula_unit": 1.53}, "list_of_orders": [{"order": "parallel spins", "energy_meV_per_magnetic_atom": 0}, {"order": "spins opposed in half of the Co2–Co3 pairs at 3.11 Å, none of the Co1–Co1 pairs at 3.14 Å and all of the Co1–Co2 pairs at 4.45 Å", "energy_meV_per_magnetic_atom": 36}, {"order": "spins opposed in none of the Co2–Co3 pairs at 3.11 Å, all of the Co1–Co1 pairs at 3.14 Å and none of the Co1–Co2 pairs at 4.45 Å", "energy_meV_per_magnetic_atom": 36}, {"order": "spins opposed in all of the Co2–Co3 pairs at 3.11 Å, none of the Co1–Co1 pairs at 3.14 Å and none of the Co1–Co2 pairs at 4.45 Å", "energy_meV_per_magnetic_atom": 116}]}, "structure": {"cell": {"a": 3.14, "b": 4.447, "c": 8.902}, "sites": [["Sc", "1a", 0, 0, 0], ["Sc", "2r", 0, 0.5, 0.2474], ["Hf", "1c", 0, 0, 0.5], ["Co", "1f", 0.5, 0.5, 0], ["Co", "1h", 0.5, 0.5, 0.5], ["Co", "2s", 0.5, 0, 0.2563]], "relaxed_in": "r²SCAN", "starting_structure": "a calculated one from the Alexandria database"}, "ground_state": {"method": "r²SCAN", "program": "dft", "energy_above_hull_meV_per_atom": 0}, "notes_on_the_results": {"notes": ["By their coarse meshes of k-points, the list's energies can be several meV off.", "The opposed moments on Sc and Hf are too small to count in the order's name, and over 0.5 μB they would make it ferrimagnetic.", "This is the lowest state found from 23 collinear starts. The list's distances and energies, per Co, are from rougher runs with fewer k-points, on the structure relaxed from parallel spins. With the two compared states relaxed and with the full k-points, the best other state lies 28 meV per Co higher. The list leaves out further states, from +37 up."]}}